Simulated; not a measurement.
{"material": "amorphous SiO₂/largely crystalline HfO₂ with an oxide layer of 75% Sr and 25% La", "family": "dipole layers between amorphous silica and largely crystalline hafnia", "design": {"dopant": "La", "codopant": "Sr", "share": 75}, "added_cations_1e14_per_cm2": {"La": 1.81, "Sr": 5.44}, "method": "Learned potentials made this structure. NEP89 quenched the two films, and PET-MAD relaxed them, and then, with every mass set to 25 u, melted the middle of the stack at 5000 K, held it at 3200 K for 4.5 ps, cooled it to 1400 K in 9 ps and then to 100 K, and relaxed it. r²SCAN at 500 eV (PAW, Γ point, dipole correction) then relaxed it for up to 12 steps, towards 0.12 eV/Å. Atoms tagged 0 stayed where the potentials put them, and those tagged 2 moved as one body. The undoped stacks' and crystalline oxides' values were calculated beforehand in the DFT code, with the same PAW files. A threshold shift is the vacuum step of a blank, which is the same stack with a layer of HfO₂, less this stack's.", "check_against_measurements": "This method missed its check: for six elements, differences between mean shifts were 0.32 V off, where 0.25 was allowed and predicting no change gives 0.44. That supports a large change's direction, and not its size. The other quantities are unchecked. Measured with Sr alone, in other stacks: the most negative of five caps of unknown dose (Kirsch et al., Applied Physics Letters, 2008), whose shifts were 0.25 to 0.6 V in size (Sivasubramani et al., VLSI Symposium 2007).", "limits": "There is no silicon channel, gate metal or fixed charge, and the layer was put at the interface by hand. The potentials have no explicit long-range electrostatics. PET-MAD's energies favour large dipoles more than r²SCAN's do, so it probably exaggerates differences between layers. The slab's free faces can set its gap. The melt's height is fixed by an assumed volume for each oxide, which the added thickness mostly repeats.", "note": "This is one small glass. Its step scatters from glass to glass by 0.6 to 1.2 V, depending on the layer, so only the mean of many is a prediction. A state's shares are as the DFT code divides it among the atoms, and another division would give other shares.", "zero_of_the_shifts": "The blank only adds HfO₂ to HfO₂, which should shift nothing, yet its vacuum step lies 0.26 ± 0.05 V from that of the stack with no layer, for an unknown cause. So the zero of these shifts is unsure by about that much, and those from the blank were mostly more negative than the measured ones.", "threshold_shift_of_all_cells_V": {"mean": -1.017, "standard_error": 0.077, "cells": 128, "mean_from_the_stack_with_no_layer": -0.752}, "r2SCAN": {"vacuum_step_hafnia_less_silica_eV": 0.141, "slab_gap_eV": 3.948, "highest_filled_state_shares": {"Si": 0.0, "O": 0.95, "Hf": 0.05, "Sr": 0.0, "La": 0.0}, "lowest_empty_state_shares": {"Si": 0.2, "O": 0.67, "Hf": 0.01, "Sr": 0.11, "La": 0.01}, "threshold_shift_V": -2.006, "largest_force_left_eV_per_angstrom": 0.081, "dopants": {"La": {"effective_coordination_number": 6.21, "oxygen_bond_angstrom": 2.397, "share_of_its_oxygens_on_Si": 0.09, "share_of_its_oxygens_on_Hf": 0.82}, "Sr": {"effective_coordination_number": 4.76, "oxygen_bond_angstrom": 2.516, "share_of_its_oxygens_on_Si": 0.65, "share_of_its_oxygens_on_Hf": 0.35}}, "Si_O_Si_bridges": 43, "oxygens_on_one_Si": 10, "O_O_bonds": 0}, "structure_from_the_learned_potentials": {"cell_angstrom": [10.5, 10.5, 29.0], "elements": "Si O O O O Si O Si O O O O O O O O Si O O O O Si Si O Si Si Si Si O O O O O O O O O Si O O O Si Si O O O Si O Si Si Si Si O O Si O O O O O O O Si Si O O Si Si O Si O O O O O O O Hf O O O O O O Hf Hf Hf Hf Hf Hf Hf O O Hf Hf Hf Hf Hf Hf Hf Hf Hf Hf O O O O O Hf O O O Hf O O Hf O O O O O O O O O O O O O Hf O O Hf O O O O O Hf O O O O O O O O O Sr O O O O Sr Sr La Sr Sr La O Sr", "tags": "00000110011001011111111110001000100000011011111001110100100101001111111022111212111212111222212111111221221221112122111222122212221122221112211211111111111111111", "positions_angstrom": [[9.438, 1.567, 7.228], [3.667, 6.087, 7.387], [10.252, 8.343, 5.607], [7.912, 2.169, 7.381], [0.241, 3.894, 8.509], [3.361, 8.193, 13.759], [4.937, 2.232, 13.604], [0.986, 3.529, 7.136], [6.335, 0.138, 7.142], [6.791, 5.57, 11.347], [5.89, 0.253, 11.347], [3.45, 8.221, 8.911], [4.907, 9.695, 5.25], [9.588, 10.436, 10.65], [9.073, 8.654, 8.107], [2.548, 1.624, 12.944], [3.472, 5.3, 13.672], [6.922, 2.79, 11.386], [0.86, 5.418, 10.549], [6.427, 9.611, 13.722], [3.902, 9.385, 12.775], [6.407, 6.964, 10.623], [10.024, 9.277, 11.739], [3.601, 6.777, 12.912], [10.171, 4.934, 9.634], [6.342, 1.71, 7.498], [2.511, 9.424, 8.321], [1.383, 8.343, 5.811], [4.113, 8.394, 15.152], [2.467, 2.821, 7.258], [5.47, 8.047, 7.191], [5.261, 2.635, 6.681], [9.174, 8.737, 12.929], [9.355, 0.16, 6.447], [1.267, 4.969, 6.462], [10.402, 2.577, 6.372], [9.43, 6.233, 8.847], [3.481, 10.419, 5.662], [10.253, 1.352, 8.622], [1.65, 10.175, 9.463], [5.329, 6.587, 9.443], [2.72, 5.62, 6.141], [3.845, 2.569, 12.523], [8.934, 4.239, 10.476], [5.994, 1.776, 9.089], [5.752, 8.053, 11.628], [1.053, 1.114, 12.499], [7.583, 8.795, 5.862], [6.082, 9.27, 6.327], [5.828, 1.771, 10.686], [5.589, 9.508, 12.379], [9.149, 7.695, 9.39], [2.229, 6.995, 5.377], [1.748, 7.99, 14.149], [9.071, 9.065, 6.518], [2.196, 9.582, 5.092], [10.498, 1.494, 13.618], [1.453, 8.596, 7.417], [3.56, 4.339, 5.474], [7.688, 7.747, 10.063], [3.37, 10.364, 7.303], [10.272, 8.078, 10.563], [4.518, 7.212, 8.2], [3.714, 2.834, 6.161], [6.083, 7.259, 16.645], [1.988, 5.341, 14.359], [1.274, 6.657, 15.091], [7.766, 4.23, 11.606], [0.986, 9.935, 12.249], [0.358, 0.664, 9.9], [4.322, 2.302, 10.996], [3.457, 1.497, 5.231], [0.319, 9.82, 21.881], [3.824, 2.046, 22.09], [8.197, 4.308, 13.146], [4.554, 5.31, 14.852], [5.514, 0.576, 19.745], [7.322, 0.574, 23.47], [7.472, 3.484, 18.15], [7.318, 9.82, 21.883], [4.47, 5.662, 18.027], [5.573, 3.342, 20.194], [2.056, 3.376, 20.265], [5.57, 6.981, 23.901], [7.234, 4.576, 19.809], [3.822, 0.572, 23.469], [9.051, 2.138, 18.148], [7.351, 10.218, 19.801], [1.86, 7.421, 18.58], [2.07, 8.411, 22.366], [9.071, 3.164, 22.386], [9.069, 4.538, 23.855], [2.072, 1.724, 23.905], [9.058, 7.739, 18.212], [5.571, 8.411, 22.366], [0.276, 10.159, 19.763], [2.037, 1.912, 18.109], [4.288, 6.633, 16.341], [5.779, 7.232, 18.856], [3.864, 4.553, 19.741], [3.807, 9.956, 19.614], [7.32, 5.83, 23.48], [3.82, 5.831, 23.48], [5.479, 8.622, 20.288], [9.07, 6.98, 23.901], [5.569, 9.785, 23.833], [3.839, 8.194, 18.248], [2.068, 4.538, 23.854], [5.572, 3.163, 22.386], [0.41, 8.797, 18.134], [9.123, 3.724, 20.192], [2.09, 0.642, 19.834], [0.32, 5.83, 23.479], [2.106, 6.842, 16.497], [3.819, 4.571, 21.901], [0.322, 0.574, 23.469], [0.193, 0.827, 18.074], [10.269, 6.242, 15.18], [7.699, 6.273, 18.812], [0.32, 4.572, 21.899], [5.57, 4.539, 23.854], [7.321, 4.572, 21.9], [2.03, 8.632, 20.199], [0.321, 2.049, 22.09], [9.074, 9.783, 23.834], [2.069, 6.98, 23.899], [1.811, 1.761, 16.121], [3.821, 7.294, 22.084], [0.32, 7.294, 22.082], [9.071, 8.41, 22.366], [9.076, 0.852, 20.017], [5.562, 5.828, 20.231], [2.073, 3.163, 22.386], [9.072, 1.723, 23.908], [7.32, 7.294, 22.083], [7.323, 2.048, 22.091], [0.372, 3.418, 18.084], [7.574, 0.698, 17.993], [0.48, 4.585, 19.723], [5.574, 1.723, 23.908], [2.072, 9.785, 23.834], [2.241, 5.84, 19.725], [9.127, 8.709, 20.102], [3.816, 9.819, 21.881], [8.819, 8.48, 16.324], [7.181, 8.742, 18.423], [3.621, 0.499, 17.813], [9.055, 2.024, 16.137], [8.272, 6.929, 14.159], [5.889, 1.109, 15.873], [3.438, 4.16, 12.564], [10.496, 6.296, 18.657], [3.521, 3.288, 18.171], [2.103, 7.197, 10.883], [0.263, 3.449, 15.217], [5.551, 2.108, 17.896], [10.452, 10.467, 15.79], [3.705, 0.701, 15.124], [6.723, 9.544, 16.19], [0.916, 1.725, 10.982], [7.31, 2.088, 14.116]]}, "structure_after_r2SCAN": {"cell_angstrom": [10.5, 10.5, 29.0], "elements": "Si O O O O Si O Si O O O O O O O O Si O O O O Si Si O Si Si Si Si O O O O O O O O O Si O O O Si Si O O O Si O Si Si Si Si O O Si O O O O O O O Si Si O O Si Si O Si O O O O O O O Hf O O O O O O Hf Hf Hf Hf Hf Hf Hf O O Hf Hf Hf Hf Hf Hf Hf Hf Hf Hf O O O O O Hf O O O Hf O O Hf O O O O O O O O O O O O O Hf O O Hf O O O O O Hf O O O O O O O O O Sr O O O O Sr Sr La Sr Sr La O Sr", "tags": "00000110011001011111111110001000100000011011111001110100100101001111111022111212111212111222212111111221221221112122111222122212221122221112211211111111111111111", "positions_angstrom": [[9.438, 1.567, 7.228], [3.667, 6.087, 7.387], [10.252, 8.343, 5.607], [7.912, 2.169, 7.381], [0.241, 3.894, 8.509], [3.416, 8.12, 13.668], [5.031, 2.103, 13.496], [0.986, 3.529, 7.136], [6.335, 0.138, 7.142], [6.784, 5.515, 11.278], [5.913, 0.17, 11.228], [3.45, 8.221, 8.911], [4.907, 9.695, 5.25], [9.58, 10.437, 10.665], [9.073, 8.654, 8.107], [2.576, 1.585, 12.94], [3.607, 5.238, 13.582], [6.913, 2.74, 11.338], [0.823, 5.408, 10.57], [6.417, 9.685, 13.667], [3.916, 9.33, 12.679], [6.412, 6.93, 10.61], [10.01, 9.264, 11.746], [3.68, 6.713, 12.812], [10.151, 4.923, 9.635], [6.342, 1.71, 7.498], [2.511, 9.424, 8.321], [1.383, 8.343, 5.811], [4.155, 8.33, 15.057], [2.467, 2.821, 7.258], [5.47, 8.047, 7.191], [5.261, 2.635, 6.681], [9.159, 8.678, 12.913], [9.355, 0.16, 6.447], [1.267, 4.969, 6.462], [10.402, 2.577, 6.372], [9.43, 6.233, 8.847], [3.481, 10.419, 5.662], [10.253, 1.352, 8.622], [1.642, 10.166, 9.455], [5.328, 6.579, 9.427], [2.72, 5.62, 6.141], [3.889, 2.48, 12.483], [8.914, 4.191, 10.427], [5.983, 1.774, 9.063], [5.796, 8.0, 11.644], [1.08, 1.086, 12.494], [7.583, 8.795, 5.862], [6.082, 9.27, 6.327], [5.82, 1.713, 10.656], [5.606, 9.484, 12.325], [9.139, 7.691, 9.387], [2.229, 6.995, 5.377], [1.801, 7.866, 14.039], [9.071, 9.065, 6.518], [2.196, 9.582, 5.092], [10.513, 1.463, 13.596], [1.453, 8.596, 7.417], [3.56, 4.339, 5.474], [7.674, 7.733, 10.033], [3.37, 10.364, 7.303], [10.259, 8.085, 10.546], [4.518, 7.212, 8.2], [3.714, 2.834, 6.161], [6.244, 7.234, 16.49], [2.132, 5.236, 14.285], [1.395, 6.532, 15.018], [7.747, 4.181, 11.558], [0.984, 9.905, 12.241], [0.351, 0.655, 9.906], [4.295, 2.182, 10.94], [3.457, 1.497, 5.231], [0.516, 9.697, 21.789], [4.02, 1.923, 21.997], [8.181, 4.274, 13.091], [4.711, 5.288, 14.735], [5.7, 0.448, 19.689], [7.519, 0.451, 23.377], [7.663, 3.379, 18.067], [7.515, 9.697, 21.79], [4.665, 5.569, 17.904], [5.771, 3.246, 20.094], [2.246, 3.252, 20.157], [5.767, 6.858, 23.808], [7.43, 4.474, 19.718], [4.018, 0.449, 23.376], [9.238, 2.03, 18.121], [7.539, 10.083, 19.73], [2.032, 7.309, 18.502], [2.267, 8.288, 22.273], [9.268, 3.041, 22.293], [9.266, 4.415, 23.762], [2.268, 1.601, 23.813], [9.252, 7.621, 18.137], [5.767, 8.288, 22.273], [0.47, 10.04, 19.695], [2.24, 1.794, 18.066], [4.446, 6.598, 16.257], [5.976, 7.123, 18.742], [4.059, 4.458, 19.639], [3.999, 9.828, 19.531], [7.516, 5.707, 23.387], [4.016, 5.708, 23.387], [5.674, 8.493, 20.182], [9.266, 6.857, 23.808], [5.766, 9.662, 23.74], [4.012, 8.073, 18.133], [2.265, 4.415, 23.762], [5.768, 3.04, 22.294], [0.597, 8.698, 18.049], [9.32, 3.59, 20.087], [2.289, 0.516, 19.77], [0.517, 5.707, 23.386], [2.24, 6.741, 16.406], [4.015, 4.448, 21.808], [0.518, 0.451, 23.376], [0.39, 0.737, 18.034], [10.404, 6.061, 15.131], [7.881, 6.153, 18.678], [0.516, 4.449, 21.806], [5.767, 4.416, 23.761], [7.518, 4.45, 21.807], [2.222, 8.505, 20.111], [0.517, 1.926, 21.997], [9.27, 9.66, 23.741], [2.266, 6.857, 23.806], [1.993, 1.624, 16.067], [4.017, 7.171, 21.991], [0.516, 7.171, 21.989], [9.267, 8.286, 22.273], [9.263, 0.725, 19.961], [5.756, 5.728, 20.12], [2.269, 3.04, 22.293], [9.268, 1.6, 23.815], [7.517, 7.17, 21.99], [7.519, 1.925, 21.998], [0.566, 3.323, 17.98], [7.761, 0.592, 17.946], [0.679, 4.47, 19.636], [5.77, 1.6, 23.815], [2.268, 9.662, 23.741], [2.433, 5.72, 19.623], [9.318, 8.58, 20.02], [4.012, 9.696, 21.788], [9.04, 8.367, 16.242], [7.385, 8.626, 18.327], [3.817, 0.388, 17.75], [9.234, 1.879, 16.106], [8.379, 6.762, 14.198], [6.083, 1.065, 15.817], [3.573, 4.087, 12.488], [10.68, 6.191, 18.601], [3.715, 3.187, 18.08], [2.056, 7.198, 10.928], [0.451, 3.345, 15.271], [5.744, 1.993, 17.879], [10.659, 10.37, 15.77], [3.909, 0.582, 15.08], [6.997, 9.524, 16.117], [0.933, 1.703, 10.978], [7.449, 2.011, 14.055]]}, "run_times": ["melt and quench of 2 cells with the learned potential PET-MAD, 64 runs (161 atoms): 2,054 to 5,359 s each on 4 vCPUs (AMD EPYC, Intel Xeon).", "r²SCAN relaxation, 128 runs (161 atoms): 134 to 1,491 s each on 16 vCPUs (AMD EPYC, Intel Xeon).", "HSE06 single point, 4 runs (161 atoms): 350 to 534 s each on 16 vCPUs (AMD EPYC)."]}